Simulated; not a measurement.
{"formula": "Rh2Ti4S9", "space_group": "P-3c1", "property": "relaxed structure and formation energy", "method": {"name": "r²SCAN", "program": "dft", "known_error": "On compounds other than oxides and halides in our tests, it missed measured formation enthalpies by 0.06 eV per atom and volumes by 1.6% on average. Its competing phases and elements may have used any of our builds. Put on one zero, their energies agreed within 0.13 meV per atom in nine of ten, but about one magnetic run in fifty ended in another state."}, "notes": ["The hull is built from a list of measured and predicted phases of these elements, in the same method. Most of those were relaxed by a learned potential and then loosely by DFT, which in a few left the potential's cell as it was.", "In our tests the cohesive energies of 22 transition metals missed by 0.4 eV per atom on average, and a compound carries its elements' errors in proportion.", "The states at the Fermi level are averaged over about 0.1 eV.", "A label such as Ti1 counts that element's sites, in the structure's order.", "The formation energy is relative to fcc Rh, ω-Ti (lower in r²SCAN than its usual form) and orthorhombic S₈.", "Our list of phases has no other structure of this formula, so none was compared."], "structure": {"cell": {"a": 5.96, "c": 16.875}, "sites": [["Rh", "4c", 0, 0, 0.1584], ["Ti", "4d", "1/3", "2/3", 0.0027], ["Ti", "4d", "1/3", "2/3", 0.3264], ["S", "6f", 0.3174, 0, 0.25], ["S", "12g", 0.0019, 0.3442, 0.9147]], "relaxed_in": "r²SCAN", "before_relaxation": {"source": "a calculated one from the Alexandria database", "space_group": "C2/c", "cell": {"a": 10.21, "b": 6.044, "c": 16.958, "beta": 91.24}, "sites": [["Rh", "8f", 0.0123, 0.0048, 0.159], ["Ti", "8f", 0.1652, 0.4944, 0.5033], ["Ti", "8f", 0.1845, 0.4756, 0.827], ["S", "4e", 0, 0.6954, 0.25], ["S", "8f", 0.0002, 0.3546, 0.0897], ["S", "8f", 0.1594, 0.1725, 0.2575], ["S", "8f", 0.1627, 0.1681, 0.9173], ["S", "8f", 0.1734, 0.1711, 0.5834]]}}, "values": {"formation_energy_eV_per_atom": -1.236, "energy_above_hull_meV_per_atom": 81, "cohesive_energy_eV_per_atom": 4.98, "band_gap_eV": 0.0, "states_at_fermi_level_per_eV_per_atom": 0.45, "unenhanced_sommerfeld_coefficient_mJ_per_K2_per_mol_of_atoms": 1.06, "density_g_per_cm3": 4.39, "volume_Å3_per_atom": 17.3, "magnetic_order": "none", "dimensions_of_bonding": 3, "is_polar": false, "nearest_neighbours_Å": {"Rh–S": 2.39, "Ti–S": 2.41}, "neighbours": {"Rh": "6 S (3 at 2.39 and 3 at 2.44 Å) [RhS₆ octahedron, angles 84 to 96°]", "Ti1": "6 S (3 at 2.41 and 3 at 2.45 Å) and 1 Ti at 2.98 Å [TiS₆ octahedron, angles 87 to 93°]", "Ti2": "6 S (3 at 2.41 and 3 at 2.45 Å) and 1 Ti at 2.98 Å [TiS₆ octahedron, angles 87 to 94°]", "S1": "2 Ti at 2.41 Å and 2 Rh at 2.44 Å", "S2": "1 Rh at 2.39 Å and 3 Ti (1 at 2.41 and 2 at 2.45 Å)"}, "shortest_distances_of_other_pairs_Å": {"Rh–Rh": 3.09, "Rh–Ti": 3.45}, "lowest_mixture_of_other_formulas": [{"formula": "RhTi3S6", "space_group": "R-3", "share_of_atoms": 0.667, "formation_energy_eV_per_atom": -1.404, "structure_is_from": "Alexandria"}, {"formula": "RhTi4S8", "space_group": "C2/m", "share_of_atoms": 0.217, "formation_energy_eV_per_atom": -1.429, "structure_is_by_analogy": true}, {"formula": "Rh3S4", "space_group": "C2/m", "share_of_atoms": 0.117, "formation_energy_eV_per_atom": -0.619, "structure_is_from": "the Materials Project"}], "energy_above_that_mixture_meV_per_atom": 81}, "notes_on_the_results": {"notes": ["DFT reaches this structure both by itself and after a learned potential has taken the relaxation's first steps. No distortion of lower symmetry was looked for, except any that an order of spins or orbitals brings, so the crystal may be unstable against one.", "The crystal's relaxation began in space group C2/c with 30 atoms in the primitive cell, and ended within 0.03 Å of the higher symmetry of space group P-3c1.", "Through its 6 S, Rh shares a face with 1 Rh, edges with 3 Ti, and corners with 9 Ti. Through its 6 S, Ti1 shares a face with 1 Ti, edges with 3 Ti, and corners with 6 Rh and 3 Ti (Ti–S–Ti 135°). Through its 6 S, Ti2 shares a face with 1 Ti, edges with 3 Rh, and corners with 3 Rh and 6 Ti (Ti–S–Ti 126 to 135°).", "No lower state came from starting with parallel or opposed spins."]}, "run_times": {"relaxation_and_ground_state": ["The learned potential PET-MAD, first guess at the structure, which DFT may not use (30 atoms): 15 s on 4 vCPUs (AMD EPYC).", "r²SCAN single point, 12 runs: from 13 s (30 atoms, 72 k-points, light settings) to 1.7 min (60 atoms, 36 k-points, spin-polarised, light settings) on 16 vCPUs (Intel Xeon), summing to 8.6 min.", "r²SCAN relaxation, 5 runs (30 atoms): from 20 s (32 k-points, 5 steps) to 2.0 min (100 k-points, 10 steps) on 16 vCPUs (Intel Xeon), summing to 5.2 min.", "r²SCAN single point with band energies (30 atoms, 98 k-points, bands at 112 k-points): 67 s on 16 vCPUs (Intel Xeon).", "Together these used 4.0 vCPU-hours."]}}